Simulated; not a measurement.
{"formula": "Os2Al3", "space_group": "I4/mmm", "property": "Mössbauer parameters", "of": {"nucleus": "189Os"}, "method": {"name": "r²SCAN", "program": "dft", "known_error": "These runs use's own PAW data, which differ from the ground state's."}, "notes": ["The parameters are for atoms at rest. Velocities are for the γ ray of 36.2 keV. The coupling is eQVzz, for the ground level's tabulated quadrupole moment Q of +860 mb (Stone, IAEA, INDC(NDS)-0833, 2021).", "The isomer shift is against a source of ¹⁸⁹Ir, from the density at the nucleus by a straight line that is fitted to the measured shifts of 5 sites. So few sites, none of them in an alloy, make the known error itself unsure, and three of them are complex ions, which we calculated in salts of our own choice. We haven't compared this nucleus's calculated couplings with measured ones.", "Spin–orbit coupling is left out, which can move the gradients at and beside Os. In our tests it moved some heavy elements' by next to nothing, and Bi's in Bi₂Se₃ by over half."], "values": {"sites": {"Os": {"isomer_shift_mm_per_s": 0.46, "quadrupole_coupling_mm_per_s": -5.82, "Vzz_1e21_V_per_m2": -8.18, "asymmetry": 0, "Vzz_axis": "along c (towards a neighbouring Al)"}}}, "structure": {"cell": {"a": 3.106, "c": 14.168}, "sites": [["Os", "4e", 0, 0, 0.3933], ["Al", "2a", 0, 0, 0], ["Al", "4e", 0, 0, 0.1958]], "relaxed_in": "r²SCAN", "starting_structure": "a calculated one from the Materials Project"}, "ground_state": {"method": "r²SCAN", "program": "dft", "energy_above_hull_meV_per_atom": 12, "magnetic_order": "none"}, "notes_on_the_results": {"notes": ["By Löwdin's projections in the DFT code, Os's d orbitals hold 7.37 electrons, and dxy + dx²−y² − (dxz + dyz)/2 − dz² is −0.09, with z along the axis of Vzz. These counts move charge from anions to cations, so they compare only between sites with like neighbours, and to about 0.03 electron. A positive imbalance makes Vzz more positive, but uneven p orbitals, which aren't counted, often outweigh it.", "The remaining notes are on the crystal's structure and ground state.", "Spin–orbit coupling takes the ground state's density of states at the Fermi level from 0.29 to 0.36 per eV per atom."]}, "run_times": {"this_property": ["r²SCAN single point with electric field gradients (5 atoms, 6,561 k-points): 14 s on 4 vCPUs (Intel Xeon).", "r²SCAN single point with electric field gradients on a coarser k-mesh as a check (5 atoms, 2,700 k-points): 8 s on 4 vCPUs (Intel Xeon).", "r²SCAN single point (5 atoms, 1,600 k-points): 9 s on 4 vCPUs (AMD EPYC).", "Together these used 2.1 vCPU-minutes."]}}